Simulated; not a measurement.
{"formula": "Y2Pd5Ge3", "space_group": "Cmc2_1", "property": "Bader charges", "method": {"name": "r²SCAN, with Bader's analysis of the density", "program": "our DFT code", "known_error": "In our tests on over 100 crystals, our DFT code's and VASP's mean charges of an element differed by 0.01 e in the median, and by about 0.3 e at most, in perchlorates, where our DFT code's match a calculation with all the electrons."}, "notes": ["Sites are numbered by element in the order of the structure's list, and are given only where an element's atoms differ by 0.05 e or more.", "A Bader charge is not an oxidation state: in a salt it's usually smaller, and in an alloy it also counts how the atoms share the space.", "Our own script averages the atoms' charges, and gives any maximum of the density on a bond between two like atoms of a non-metal or metalloid to those atoms.", "Electrons between the atoms, as in an electride, count as an atom's unless the density has a maximum there."], "values": {"mean_charges_e": {"Y": 1.75, "Pd": -0.64, "Ge": -0.1}, "charges_of_unlike_sites_e": {"Y1": 1.73, "Y2": 1.78, "Pd1": -0.79, "Pd2": -0.43, "Pd3": -0.78, "Pd4": -0.47, "Pd5": -0.74, "Ge1": -0.09, "Ge2": 0.19, "Ge3": -0.4}, "mean_basin_volumes_Å3": {"Y": 14.7, "Pd": 19.3, "Ge": 16.7}}, "structure": {"cell": {"a": 4.288, "b": 24.049, "c": 6.815}, "sites": [["Y", "4a", 0, 0.0234, 0], ["Y", "4a", 0, 0.3257, 0.0433], ["Pd", "4a", 0, 0.0951, 0.6073], ["Pd", "4a", 0, 0.1985, 0.8715], ["Pd", "4a", 0, 0.2228, 0.2861], ["Pd", "4a", 0, 0.3748, 0.5013], ["Pd", "4a", 0, 0.4448, 0.8372], ["Ge", "4a", 0, 0.1197, 0.2429], ["Ge", "4a", 0, 0.2724, 0.5945], ["Ge", "4a", 0, 0.4502, 0.214]], "relaxed_in": "r²SCAN", "starting_structure": "a calculated one from the Alexandria database"}, "ground_state": {"method": "r²SCAN", "program": "our DFT code", "energy_above_hull_meV_per_atom": 53, "magnetic_order": "none"}, "run_times": {"this_property": ["Our DFT code, r²SCAN single point with Bader charges (20 atoms, 288 k-points): 51 s on 16 vCPUs (Intel Xeon)."]}}